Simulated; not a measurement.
{"formula": "Sc3InN", "space_group": "Pm-3m", "property": "core-level binding energy in X-ray photoemission", "of": {"line": "In 3d5/2"}, "method": {"name": "HSE06 without the valence electrons' spin–orbit coupling, with a core electron lifted to the Fermi level on one atom in a supercell of 40 atoms, and the valence electrons relaxed (ΔSCF)", "program": "dft", "known_error": "In our tests without moments, this calculation in HSE06 put 15 measured lines of elements past Ti too low by 0.4 to 2.8 eV, so only differences between one element's crystals should be set against measurements."}, "notes": ["The energies are the calculation's own, with no measured line to set their scale. In the supercell, the DFT code's search for a lower state of the electrons was off. Satellites, vibrations and surfaces are left out."], "values": {"binding_energy_from_the_fermi_level_eV": 441.13, "counted_from": "the Fermi level"}, "structure": {"cell": {"a": 4.455}, "sites": [["Sc", "3c", 0, 0.5, 0.5], ["In", "1a", 0, 0, 0], ["N", "1b", 0.5, 0.5, 0.5]], "relaxed_in": "r²SCAN", "starting_structure": "a measured one from the Crystallography Open Database"}, "ground_state": {"method": "r²SCAN", "program": "dft", "energy_above_hull_meV_per_atom": 0, "magnetic_order": "none"}, "notes_on_the_results": {"notes": ["The same calculation in plain r²SCAN gives 443.38 eV. Part of that difference is the core's own, and alike in all of the element's crystals."]}, "run_times": {"this_property": ["HSE06 single point (5 atoms, 256 k-points): 19 s on 16 vCPUs (AMD EPYC).", "HSE06 ΔSCF core-level binding energy from a ground state and a spin-polarised core-hole run (40 atoms, 32 k-points): 9.0 min on 16 vCPUs (AMD EPYC).", "r²SCAN single point (5 atoms, 256 k-points): 1 s on 4 vCPUs (AMD EPYC).", "r²SCAN ΔSCF core-level binding energy from a ground state and a spin-polarised core-hole run (40 atoms, 32 k-points): 47 s on 16 vCPUs (AMD EPYC).", "Together these used 2.7 vCPU-hours."]}}